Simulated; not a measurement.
{"material": "amorphous Si₅₉C₃₃H₈ at 2.323 g/cm³", "family": "covalent amorphous films", "design": {"base": "Si", "second": "C", "second_percent": 33, "third": "H", "third_percent": 8, "fourth": null, "fourth_percent": 0, "packing": 95}, "nominal_atomic_percent": {"C": 33.0, "H": 8.0, "Si": 59.0}, "method": "One cell of this glass, which learned potentials quenched from the melt and DFT then relaxed. One cell's values scatter about the glass's. Springs hindered gas molecules from forming while it was hot, and where there is Si they also hinder any O from bonding to C or H. The density is an input. So fast a quench leaves far more dangling bonds than a real film has, and the composition may really crystallise or unmix. VASP then calculated the cells in r²SCAN+rVV10 at one k-point, without spin. A cell counts as relaxed if no force is over 0.15 eV/Å. A learned potential proposes how the ions follow a strain or a field, and directions in which it slides are pinned. That can leave one cell's modulus a fifth too high. The moduli are Voigt's averages, an upper bound. Neighbours are counted within 0.4 Å of the sum of their covalent radii but not across four-membered rings, and their means are over the atoms other than hydrogen. The mean bond length averages each kind of bond's median, and leaves out bonds to hydrogen. The formation energy is from the elements' crystals and molecules, whose runs had their own cutoff and k-meshes, with no correction. The electrons' responses are plain r²SCAN's. The spectrum is of independent electrons on a finer mesh, with the empty bands raised by HSE06's shift. The index is at 633 nm, from ε∞ in a finite field, with that spectrum's dispersion. A defect's absorption can pull a cell's index below √ε∞.", "check_against_measurements": {"summary": "Against measurements on deposited films, at their measured densities, this method's mean error, and its root-mean-square error in a change, were: Young's modulus 15% high and 31% (9 cases, and 4 with no value); index 31% high and 76% (10 cases, and 7 with no value); dielectric constant κ 4% low and 23% (13 cases, and 1 with no value). Over amorphous materials of all sorts, they were 1% high and 2% for 50 bond lengths, and 1% high and 13% for 53 coordination numbers. The index did no better than predicting no change. No formation energy or thermal conductivity was compared.", "properties": {"Young's modulus": {"bar": "missed, with an error in a change of 31%, against a bar of 22% and 143% for predicting no change", "least_change_taken_as_resolved": "37%"}, "dielectric constant κ": {"bar": "missed, with an error in a change of 23%, against a bar of 15% and 40% for predicting no change", "least_change_taken_as_resolved": "27%"}, "mean bond length": {"bar": "missed, with an error in a change of 2.7% among films, against a bar of 2% and 22% for predicting no change", "least_change_taken_as_resolved": "4%"}, "mean coordination number": {"bar": "missed, with an error in a change of 13% (15% among films), against a bar of 10% and 69% for predicting no change", "least_change_taken_as_resolved": "17%"}}, "failed": {"refractive index": "an error in a change of 76%, against a bar of 3.5% and 18% for predicting no change"}}, "atoms_in_the_cell": {"C": 34, "H": 8, "Si": 61}, "density_g_per_cm3": 2.323, "youngs_modulus_gpa": 160.411, "mean_coordination": 3.905, "mean_bond_length_angstrom": 2.058, "formation_energy_ev_per_atom": 0.229, "pressure_gpa": -7.313, "static_dielectric_constant": 12.871, "refractive_index": 3.265, "bulk_modulus_gpa": 76.542, "shear_modulus_gpa": 69.701, "electronic_dielectric_constant": 9.508, "hse06_gap_between_levels_at_gamma_ev": 0.941, "failures": [], "structure_from_the_learned_potential": {"cubic_cell_side_angstrom": 11.504, "positions_angstrom": {"C": [[10.749, 7.76, 4.101], [11.399, 8.536, 10.729], [8.542, 1.244, 3.922], [3.8, 7.79, 0.092], [8.469, 3.01, 9.505], [2.089, 7.695, 5.612], [7.078, 7.721, 0.022], [2.721, 3.205, 8.93], [2.378, 8.609, 8.885], [4.612, 6.777, 6.461], [4.0, 5.982, 9.213], [5.443, 8.757, 8.948], [7.436, 10.077, 2.162], [8.318, 9.841, 4.831], [6.765, 6.012, 8.869], [5.64, 1.229, 2.19], [10.497, 4.126, 7.944], [3.464, 11.341, 9.092], [10.678, 11.199, 2.849], [1.431, 8.709, 2.154], [5.575, 3.948, 5.089], [3.823, 1.807, 11.134], [8.666, 8.493, 9.031], [2.194, 10.422, 0.139], [10.887, 1.034, 5.504], [1.406, 6.013, 10.07], [1.535, 10.282, 4.55], [4.176, 9.904, 2.47], [11.271, 7.175, 7.884], [8.399, 2.215, 1.082], [1.831, 4.938, 7.032], [5.401, 10.555, 11.364], [9.634, 5.979, 10.497], [3.878, 10.071, 6.534]], "H": [[3.123, 5.33, 4.642], [9.452, 5.327, 4.479], [9.909, 10.794, 10.113], [3.479, 6.455, 2.523], [0.239, 5.187, 3.84], [11.189, 3.273, 8.039], [11.165, 3.714, 10.411], [3.253, 2.593, 2.526]], "Si": [[2.436, 5.023, 8.827], [2.881, 7.225, 10.018], [0.315, 7.752, 0.986], [7.386, 2.017, 2.624], [9.922, 3.156, 1.534], [3.899, 8.378, 5.658], [4.044, 1.59, 3.312], [2.028, 10.539, 6.301], [11.29, 6.898, 9.766], [1.371, 5.605, 0.392], [2.762, 11.062, 3.261], [5.447, 4.921, 9.798], [2.865, 6.022, 5.924], [8.969, 1.318, 5.861], [7.199, 9.653, 8.571], [5.21, 0.073, 6.31], [5.455, 8.651, 10.921], [6.632, 11.433, 10.11], [0.993, 10.607, 1.799], [3.593, 6.128, 1.073], [10.363, 1.547, 3.459], [7.068, 6.196, 1.195], [3.015, 9.088, 1.215], [2.08, 2.198, 10.41], [8.753, 10.964, 3.275], [4.439, 2.515, 5.477], [11.475, 5.476, 6.99], [4.905, 8.623, 3.634], [4.451, 2.744, 9.474], [1.267, 8.376, 7.306], [9.355, 5.578, 0.999], [5.962, 5.697, 5.651], [0.432, 3.395, 0.249], [5.295, 2.314, 0.627], [9.688, 9.362, 10.457], [7.995, 6.981, 9.972], [8.319, 8.914, 0.924], [1.122, 8.455, 4.067], [7.154, 8.958, 3.711], [9.897, 8.974, 5.358], [6.537, 6.676, 3.443], [11.273, 10.877, 4.657], [7.756, 5.597, 7.28], [0.938, 1.138, 6.751], [3.85, 9.68, 8.385], [1.297, 9.692, 10.121], [5.226, 6.987, 8.251], [9.938, 7.579, 2.257], [1.518, 0.31, 9.034], [10.795, 5.942, 4.719], [7.551, 10.814, 6.333], [5.386, 4.686, 0.675], [7.648, 2.063, 10.895], [5.716, 10.849, 1.695], [3.702, 11.41, 10.937], [9.744, 4.278, 9.687], [9.496, 7.728, 7.447], [5.04, 0.747, 8.529], [2.401, 3.064, 7.032], [6.511, 4.11, 3.577], [8.742, 3.339, 7.612]]}}, "structure_relaxed_by_dft": {"cubic_cell_side_angstrom": 11.504, "positions_angstrom": {"C": [[10.726, 7.739, 4.083], [11.404, 8.539, 10.721], [8.52, 1.281, 3.957], [3.794, 7.8, 0.094], [8.483, 2.994, 9.52], [2.08, 7.692, 5.596], [7.073, 7.715, 0.036], [2.729, 3.199, 8.916], [2.385, 8.599, 8.88], [4.61, 6.784, 6.438], [4.006, 5.971, 9.202], [5.439, 8.75, 8.946], [7.441, 10.089, 2.166], [8.328, 9.872, 4.831], [6.772, 6.009, 8.864], [5.633, 1.271, 2.203], [10.505, 4.127, 7.955], [3.471, 11.341, 9.077], [10.692, 11.239, 2.873], [1.432, 8.705, 2.154], [5.563, 3.942, 5.116], [3.847, 1.824, 11.106], [8.665, 8.486, 9.027], [2.191, 10.44, 0.143], [10.858, 1.024, 5.536], [1.415, 6.014, 10.059], [1.53, 10.291, 4.548], [4.186, 9.922, 2.474], [11.271, 7.18, 7.868], [8.416, 2.197, 1.092], [1.83, 4.933, 7.012], [5.406, 10.558, 11.356], [9.637, 5.975, 10.51], [3.872, 10.065, 6.527]], "H": [[3.128, 5.301, 4.623], [9.448, 5.29, 4.469], [9.906, 10.795, 10.105], [3.501, 6.446, 2.536], [0.24, 5.18, 3.813], [11.21, 3.283, 8.071], [11.168, 3.741, 10.451], [3.207, 2.608, 2.492]], "Si": [[2.437, 5.021, 8.815], [2.899, 7.216, 10.008], [0.313, 7.751, 0.972], [7.398, 2.002, 2.611], [9.948, 3.116, 1.538], [3.886, 8.384, 5.646], [4.015, 1.628, 3.301], [2.016, 10.525, 6.309], [11.301, 6.899, 9.758], [1.388, 5.626, 0.4], [2.766, 11.074, 3.269], [5.454, 4.907, 9.792], [2.859, 6.017, 5.898], [8.933, 1.318, 5.897], [7.184, 9.636, 8.571], [5.189, 0.069, 6.304], [5.45, 8.65, 10.923], [6.683, 11.418, 10.111], [1.015, 10.615, 1.813], [3.599, 6.134, 1.081], [10.359, 1.571, 3.504], [7.051, 6.168, 1.194], [3.014, 9.103, 1.214], [2.09, 2.22, 10.424], [8.748, 10.995, 3.283], [4.42, 2.468, 5.488], [11.478, 5.474, 6.988], [4.904, 8.612, 3.628], [4.474, 2.74, 9.444], [1.272, 8.362, 7.31], [9.346, 5.557, 1.023], [5.967, 5.691, 5.667], [0.471, 3.421, 0.268], [5.346, 2.322, 0.589], [9.687, 9.36, 10.455], [7.995, 6.976, 9.978], [8.323, 8.92, 0.926], [1.114, 8.452, 4.053], [7.17, 8.971, 3.731], [9.886, 8.957, 5.357], [6.537, 6.722, 3.463], [11.262, 10.864, 4.671], [7.764, 5.603, 7.263], [0.944, 1.127, 6.767], [3.853, 9.674, 8.385], [1.306, 9.692, 10.113], [5.22, 6.985, 8.242], [9.941, 7.563, 2.246], [1.528, 0.329, 9.049], [10.79, 5.92, 4.709], [7.519, 10.815, 6.344], [5.377, 4.689, 0.652], [7.599, 2.051, 10.901], [5.72, 10.87, 1.688], [3.713, 11.423, 10.92], [9.734, 4.283, 9.693], [9.484, 7.715, 7.445], [5.07, 0.742, 8.532], [2.386, 3.055, 7.02], [6.442, 4.111, 3.583], [8.75, 3.326, 7.628]]}}, "run_times": ["melt and quenches on learned NEPs in LAMMPS, and an anneal on PET-MAD-S 1.6, 6 runs (103 to 108 atoms): 4,305 to 4,948 s each on 4 vCPUs (AMD EPYC).", "r²SCAN+rVV10 relaxation in VASP, 6 runs (103 to 108 atoms): 347 to 825 s each on 16 vCPUs (AMD EPYC, Intel Xeon).", "r²SCAN response to a field in VASP, 3 runs (103 to 105 atoms): 1,563 to 2,139 s each on 16 vCPUs (AMD EPYC).", "r²SCAN+rVV10 force constants in VASP, 3 runs (103 to 105 atoms): 415 to 915 s each on 16 vCPUs (AMD EPYC, Intel Xeon).", "r²SCAN+rVV10 elastic constants in VASP, 6 runs (103 to 108 atoms): 831 to 1,764 s each on 16 vCPUs (AMD EPYC, Intel Xeon).", "HSE06 levels in VASP, 4 runs (103 to 108 atoms): 100 to 107 s each on 16 vCPUs (AMD EPYC).", "r²SCAN optical spectrum in VASP, 4 runs (103 to 108 atoms): 448 to 660 s each on 16 vCPUs (AMD EPYC).", "r²SCAN response to a field in VASP, with no result: 8,386 s on 16 vCPUs (AMD EPYC)."]}